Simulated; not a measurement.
{"formula": "Ba2ScPd3As4", "space_group": "P-4m2", "property": "relaxed structure and formation energy", "method": {"name": "r²SCAN", "program": "dft", "known_error": "On compounds other than oxides and halides in our tests, it missed measured formation enthalpies by 0.06 eV per atom and volumes by 1.6% on average. Its competing phases and elements may have used any of our builds. Put on one zero, their energies agreed within 0.13 meV per atom in nine of ten, but about one magnetic run in fifty ended in another state."}, "notes": ["A learned potential took the relaxation's first steps, and DFT finished it. No distortion of lower symmetry was looked for, except any that an order of spins or orbitals brings, so the crystal may be unstable against one.", "The hull is built from a list of measured and predicted phases of these elements, in the same method. Most of those were relaxed by a learned potential and then loosely by DFT, which in a few left the potential's cell as it was.", "In our tests the cohesive energies of 22 transition metals missed by 0.4 eV per atom on average, and a compound carries its elements' errors in proportion.", "The states at the Fermi level are averaged over about 0.1 eV.", "A label such as Pd1 counts that element's sites, in the structure's order.", "Our list of phases has no other structure of this formula, so none was compared."], "structure": {"cell": {"a": 4.519, "c": 10.81}, "sites": [["Ba", "2g", 0, 0.5, 0.2646], ["Sc", "1a", 0, 0, 0], ["Pd", "1b", 0.5, 0.5, 0], ["Pd", "2g", 0, 0.5, 0.6067], ["As", "1c", 0.5, 0.5, 0.5], ["As", "1d", 0, 0, 0.5], ["As", "2g", 0, 0.5, 0.8631]], "relaxed_in": "r²SCAN", "before_relaxation": {"source": "a calculated one from the Alexandria database", "space_group": "P-4m2", "cell": {"a": 4.53, "c": 10.953}, "sites": [["Ba", "2g", 0, 0.5, 0.2632], ["Sc", "1a", 0, 0, 0], ["Pd", "1b", 0.5, 0.5, 0], ["Pd", "2g", 0, 0.5, 0.6114], ["As", "1c", 0.5, 0.5, 0.5], ["As", "1d", 0, 0, 0.5], ["As", "2g", 0, 0.5, 0.8628]]}}, "values": {"formation_energy_eV_per_atom": -1.022, "energy_above_hull_meV_per_atom": 46, "cohesive_energy_eV_per_atom": 4.21, "band_gap_eV": 0.0, "states_at_fermi_level_per_eV_per_atom": 0.33, "unenhanced_sommerfeld_coefficient_mJ_per_K2_per_mol_of_atoms": 0.78, "density_g_per_cm3": 7.06, "volume_Å3_per_atom": 22.08, "magnetic_order": "none", "dimensions_of_bonding": 3, "is_polar": false, "nearest_neighbours_Å": {"Pd–As": 2.54, "Sc–As": 2.7, "Ba–As": 3.4}, "neighbours": {"Ba": "8 As (4 at 3.40 and 4 at 3.48 Å) and 4 Pd at 3.49 Å", "Sc": "4 As at 2.70 Å and 4 Pd at 3.20 Å [ScAs₄ tetrahedron, angles 107 to 114°]", "Pd1": "4 As at 2.70 Å and 4 Sc at 3.20 Å [PdAs₄ tetrahedron, angles 107 to 114°]", "Pd2": "5 As (4 at 2.54 and 1 at 2.77 Å) [distorted PdAs₅ square pyramid]", "As1 and As2": "4 Pd at 2.54 Å and 4 Ba at 3.40 Å", "As3": "2 Sc at 2.70 Å, 3 Pd (2 at 2.70 and 1 at 2.77 Å) and 4 Ba at 3.48 Å"}, "shortest_distances_of_other_pairs_Å": {"Ba–Sc": 3.65, "Pd–Pd": 3.94}, "lowest_mixture_of_other_formulas": [{"formula": "Ba3Pd4As4", "space_group": "Pmmm", "share_of_atoms": 0.55, "formation_energy_eV_per_atom": -0.976, "structure_is_by_analogy": true}, {"formula": "BaPd2As2", "space_group": "I4/mmm", "share_of_atoms": 0.25, "formation_energy_eV_per_atom": -0.852, "structure_is_from": "the Materials Project"}, {"formula": "ScAs", "space_group": "Fm-3m", "share_of_atoms": 0.2, "formation_energy_eV_per_atom": -1.593, "structure_is_from": "the Materials Project"}], "energy_above_that_mixture_meV_per_atom": 46}, "notes_on_the_results": {"notes": ["Through its 8 As, Ba shares faces with 4 Ba and 5 Pd, edges with 4 Ba, 2 Sc and 2 Pd, and corners with 4 Ba, 4 Sc and 8 Pd. Through its 4 As, Sc shares edges with 4 Ba and 4 Pd, and corners with 8 Ba, 4 Sc (Sc–As–Sc 114°) and 4 Pd. Through its 4 As, Pd1 shares edges with 4 Ba and 4 Sc, and corners with 8 Ba and 8 Pd (Pd–As–Pd 114 to 123°). Through its 5 As, Pd2 shares faces with 5 Ba, edges with 4 Pd, and corners with 4 Ba, 2 Sc and 6 Pd (Pd–As–Pd 123 to 126°).", "The formation energy is relative to bcc Ba, hcp Sc (ferromagnetic in r²SCAN, unlike the real metal; the moments lower that metal by about 40 meV per Sc atom), fcc Pd (ferromagnetic in r²SCAN, unlike the real metal; the moments lower that metal by about 10 meV per Pd atom) and black As (not its usual form).", "No lower state came from starting with parallel spins."]}, "run_times": {"relaxation_and_ground_state": ["The learned potential PET-MAD, first guess at the structure, which DFT may not use (10 atoms): 16 s on 4 vCPUs (AMD EPYC).", "r²SCAN single point, 5 runs (10 atoms): from 13 s (144 k-points, light settings) to 27 s (384 k-points) on 4 vCPUs (AMD EPYC), summing to 1.7 min.", "r²SCAN relaxation, 2 runs (10 atoms): 16 s (192 k-points, 5 steps) and 17 s (384 k-points, 4 steps) on 16 vCPUs (AMD EPYC).", "r²SCAN single point with band energies (10 atoms, 196 k-points, bands at 121 k-points): 16 s on 16 vCPUs (AMD EPYC).", "Together these used 21 vCPU-minutes."]}}